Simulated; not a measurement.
{"formula": "Mg4Ni3Rh", "space_group": "R-3m", "property": "orbital make-up of the electronic states", "method": {"name": "r²SCAN, with Löwdin's projections of the states", "program": "our DFT code", "known_error": "In our tests on 61 crystals, our DFT code and VASP agreed within 0.05 eV on a centre and 1 point on a share nine times in ten, but another choice of orbitals often changes a share by 10 to 60% of itself, and typically moves a centre by 0.1 eV, or by 0.3 for an early metal's d and 0.7 for a metal's p."}, "notes": ["Our DFT code projects the states on free atoms' orbitals, made orthogonal by Löwdin's method, and our own script averages over energy, so counts and shares are approximate.", "A shell's centre is the mean energy of the middle 80% of its filled states, over all its element's atoms, and its marks are the means around their 10% and 90% points. Its count includes its share of the bonds, so a formally empty shell has one too.", "Energies are from the Fermi level, and states are counted down to −12 eV. A shell may have gaps between its marks, so its centre is a mean and needn't be a level. Weight in a distant band can pull a mark far out, and the centre too.", "Densities of states are of both spins, and are converged to about 5%, except beside narrow peaks and in dips. Those at the Fermi level are averaged over about 0.1 eV, so beside a steep edge they take in its tail."], "caution": "Some of these results are doubtful; see the notes after them.", "structure": {"cell": {"a": 4.286, "c": 20.98}, "sites": [["Mg", "6c", 0, 0, 0.1243], ["Mg", "6c", 0, 0, 0.3744], ["Ni", "3a", 0, 0, 0], ["Ni", "6c", 0, 0, 0.2507], ["Rh", "3b", 0, 0, 0.5]], "relaxed_in": "r²SCAN", "starting_structure": "a calculated one from the Alexandria database"}, "values": {"filled_shells": {"Ni 3d": {"electrons_per_atom": 9.1, "centre_eV": -1.62, "lower_mark_eV": -2.7, "upper_mark_eV": -1.0}, "Rh 4d": {"electrons_per_atom": 9.0, "centre_eV": -2.28, "lower_mark_eV": -3.6, "upper_mark_eV": -1.0}}, "states_at_the_fermi_level_per_eV_per_atom": 0.18, "mean_states_per_eV_per_atom_in_ranges_from_the_fermi_level": {"−1.5 to 0 eV": 1.49, "−0.3 to 0 eV": 0.19, "0 to 0.3 eV": 0.36, "0 to 1.5 eV": 0.38}, "shares_at_the_fermi_level_percent": {"Ni 3d": 31, "Rh 4d": 10, "the rest": 59}, "states_at_the_fermi_level_per_eV_per_atom_of_its_element": {"Ni 3d": 0.15, "Rh 4d": 0.15}}, "ground_state": {"method": "r²SCAN", "program": "our DFT code", "energy_above_hull_meV_per_atom": 50, "magnetic_order": "none"}, "notes_on_the_results": {"notes": ["Within 1.5 eV of the Fermi level the density of states, per eV and atom and averaged over about 0.1 eV, is highest (4.24) at −1.30 eV. It stays above half of that from −1.73 to −1.02 eV, which reaches beyond those 1.5 eV. Within 1.5 eV of the Fermi level it is lowest (0.18) at −0.05 eV.", "The rest of the states lies in shells that aren't named, such as most elements' outer s, or in no orbital, as between the atoms. At the Fermi level it is so large that the named shells are a poor description. Most metals' empty p shells aren't projected on, so their neighbours' counts and shares take in part of that weight."]}, "run_times": {"this_property": ["Our DFT code, r²SCAN single point with density of states (8 atoms, 10×10×10 k-mesh, 18×18×18 k-mesh for the density of states): 32 s on 16 vCPUs (AMD EPYC)."]}}